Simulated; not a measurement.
{"formula": "NaTl2AlBr6", "space_group": "P-3m1", "property": "Bader charges", "method": {"name": "r²SCAN+rVV10, with Bader's analysis of the density", "program": "our DFT code", "known_error": "In our tests on over 100 crystals, our DFT code's and VASP's mean charges of an element differed by 0.01 e in the median, and by about 0.3 e at most, in perchlorates, where our DFT code's match a calculation with all the electrons."}, "notes": ["A Bader charge is not an oxidation state: in a salt it's usually smaller, and in an alloy it also counts how the atoms share the space.", "Our own script averages the atoms' charges, and gives any maximum of the density on a bond between two like atoms of a non-metal or metalloid to those atoms.", "The values leave out spin–orbit coupling.", "The remaining notes are on the crystal's structure and ground state.", "Without spin–orbit coupling, the gap in r²SCAN+rVV10 of a halide of Tl or Pb is typically about 10% too narrow."], "values": {"mean_charges_e": {"Na": 0.86, "Tl": 0.74, "Al": 2.35, "Br": -0.78}, "mean_basin_volumes_Å3": {"Na": 9.1, "Tl": 34.3, "Al": 5.0, "Br": 36.9}}, "structure": {"cell": {"a": 7.256, "c": 6.871}, "sites": [["Na", "1a", 0, 0, 0], ["Tl", "2d", "1/3", "2/3", 0.3395], ["Al", "1b", 0, 0, 0.5], ["Br", "6i", 0.1635, 0.8365, 0.7108]], "relaxed_in": "r²SCAN+rVV10", "starting_structure": "a calculated one from the Alexandria database"}, "ground_state": {"method": "r²SCAN+rVV10", "program": "our DFT code", "energy_above_hull_meV_per_atom": 54, "magnetic_order": "none"}, "notes_on_the_results": {"notes": ["The basins leave out 3% of the cell, where the density is under 0.001 electrons per bohr³."]}, "run_times": {"this_property": ["Our DFT code, r²SCAN+rVV10 single point with Bader charges (10 atoms, 150 k-points): 11 s on 4 vCPUs (AMD EPYC)."]}}